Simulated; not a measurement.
{"formula": "Hf3ZrN4", "space_group": "P6_3/mmc", "property": "band gap", "method": {"name": "HSE06, without phonons or spin–orbit coupling", "program": "dft", "known_error": "In our tests HSE06 closed several narrow gaps, of up to 0.3 eV, and an optical one of 0.75 eV. A zero can also be false where the real crystal has a lower symmetry."}, "notes": ["The calculation keeps the crystal's symmetry, so it could miss a gap that needs orbitals or charges to order, or atoms to pair."], "structure": {"cell": {"a": 3.194, "c": 21.244}, "sites": [["Hf", "2a", 0, 0, 0], ["Hf", "4f", "1/3", "2/3", 0.6236], ["Zr", "2c", "1/3", "2/3", 0.25], ["N", "4e", 0, 0, 0.1822], ["N", "4f", "1/3", "2/3", 0.063]], "relaxed_in": "r²SCAN", "starting_structure": "a calculated one from the Alexandria database"}, "values": {"band_gap_eV": 0.0}, "ground_state": {"method": "r²SCAN", "program": "dft", "energy_above_hull_meV_per_atom": 30, "band_gap_eV": 0.0, "band_gap_with_spin_orbit_eV": 0.0, "magnetic_order": "none"}, "run_times": {"this_property": ["HSE06 single point with band energies (16 atoms, 162 k-points, bands at 6 k-points): 4.0 min on 16 vCPUs (AMD EPYC)."]}}